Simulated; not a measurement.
{"material": "amorphous SiO₂/largely crystalline HfO₂ with an oxide layer of 50% Ta and 50% Y, at 3.6×10¹⁴ cations/cm²", "family": "thinner and thicker dipole layers between amorphous silica and largely crystalline hafnia", "design": {"dopant": "Y", "codopant": "Ta", "share": 50, "cations": 4}, "added_cations_1e14_per_cm2": {"Ta": 1.81, "Y": 1.81}, "method": "Learned potentials made this structure. NEP89 quenched the two films, and PET-MAD relaxed them, and then, with every mass set to 25 u, melted the middle of the stack at 5000 K, held it at 3200 K for 4.5 ps, cooled it to 1400 K in 9 ps and then to 100 K, and relaxed it. r²SCAN at 500 eV (PAW, Γ point, dipole correction) then relaxed it for up to 12 steps, towards 0.12 eV/Å. Atoms tagged 0 stayed where the potentials put them, and those tagged 2 moved as one body. The undoped stacks' and crystalline oxides' values were calculated beforehand in the DFT code, with the same PAW files. A threshold shift is the vacuum step of a blank, which is the same stack with a layer of HfO₂, less this stack's. The blank's layer has as many cations as this one. What HSE06 adds to the blank is taken from a blank with eight. No cell was tested for whether bonds still join the silica to the hafnia.", "check_against_measurements": "At this dose the method failed its check. With La, Al and Y, mean shifts from the blank were 0.165 V off, where predicting no shift gives 0.166, though the three came out in the measured order. From the stack with no layer, which wasn't the check's zero, they were 0.05 V off. The measured values were interpolated or scaled from other doses, and the other elements and quantities are unchecked at this one. Measured with Ta alone, in other stacks: about +0.1 V from a cap of unknown dose (Sato et al., VLSI Symposium 2008). Measured with Y alone, in other stacks: −0.14 V for 0.1 nm of its oxide, and −0.22 V for 0.7 nm (Zheng et al., IEEE Transactions on Electron Devices, 2022).", "limits": "There is no silicon channel, gate metal or fixed charge, and the layer was put at the interface by hand. The potentials have no explicit long-range electrostatics. PET-MAD's energies favour large dipoles more than r²SCAN's do, so it probably exaggerates differences between layers. The slab's free faces can set its gap. The melt's height is fixed by an assumed volume for each oxide, which the added thickness mostly repeats.", "note": "This is one small glass. Its step scatters from glass to glass by 0.6 to 1.2 V, depending on the layer, so only the mean of many is a prediction. A state's shares are as the DFT code divides it among the atoms, and another division would give other shares.", "zero_of_the_shifts": "The blank only adds HfO₂ to HfO₂, which should shift nothing, yet its vacuum step lies 0.21 ± 0.05 V from that of the stack with no layer, for an unknown cause. So the zero of these shifts is unsure by about that much, and those from the blank were mostly more negative than the measured ones. This layer's mean shift is negative from the blank and positive from the stack with no layer, so the calculation doesn't show which way it moves a threshold.", "threshold_shift_of_all_cells_V": {"mean": -0.13, "standard_error": 0.082, "cells": 127, "mean_from_the_stack_with_no_layer": 0.084}, "r2SCAN": {"vacuum_step_hafnia_less_silica_eV": -1.553, "slab_gap_eV": 2.753, "highest_filled_state_shares": {"O": 0.92, "Si": 0.08, "Hf": 0.0, "Y": 0.0, "Ta": 0.0}, "lowest_empty_state_shares": {"O": 0.36, "Si": 0.01, "Hf": 0.1, "Y": 0.01, "Ta": 0.51}, "threshold_shift_V": 0.636, "largest_force_left_eV_per_angstrom": 0.086, "dopants": {"Ta": {"effective_coordination_number": 4.83, "oxygen_bond_angstrom": 1.937, "share_of_its_oxygens_on_Si": 0.5, "share_of_its_oxygens_on_Hf": 0.4}, "Y": {"effective_coordination_number": 4.9, "oxygen_bond_angstrom": 2.243, "share_of_its_oxygens_on_Si": 0.75, "share_of_its_oxygens_on_Hf": 0.25}}, "Si_O_Si_bridges": 42, "oxygens_on_one_Si": 12, "O_O_bonds": 0}, "structure_from_the_learned_potentials": {"cell_angstrom": [10.5, 10.5, 28.0], "elements": "O Si O O O O O O Si Si O O O Si O O O Si O O Si O O O Si Si O Si Si Si Si O O O O O O Si Si O Si O Si O O O O O Si Si O O O Si O O O Si O O Si O Si O O Si Si O O O O O Hf O O O Hf O O O O O O O O O Hf O Hf O O O O O O O Hf O O O O O Hf O Hf O O O Hf O Hf Hf Hf O O O Hf O Hf Hf O O O Hf Hf O Hf O Hf O O Hf O O O Hf O Hf Hf Hf O Hf O O O Y O O O O Ta O Ta O Y O", "tags": "110000110001111101010001101100011000100010010101110001001001010101101000212111222211222212122122111221111212222212121111211221222122111112122111111111111111", "positions_angstrom": [[9.419, 4.561, 12.558], [0.697, 1.248, 9.268], [7.84, 9.416, 5.697], [8.157, 5.403, 7.486], [1.144, 0.239, 5.943], [3.814, 4.537, 5.684], [7.402, 8.789, 10.198], [6.894, 0.825, 9.685], [5.002, 1.686, 6.219], [2.759, 5.348, 6.647], [5.724, 2.92, 5.473], [5.432, 1.255, 15.977], [4.965, 9.628, 10.359], [6.094, 1.446, 14.526], [7.06, 5.118, 11.793], [5.456, 7.352, 11.85], [7.448, 3.324, 8.994], [8.664, 5.4, 11.44], [1.737, 1.59, 8.066], [7.262, 8.597, 14.431], [8.158, 5.497, 5.858], [0.932, 2.723, 5.745], [3.029, 6.828, 6.065], [9.095, 5.062, 9.9], [8.656, 8.522, 11.222], [9.995, 9.21, 8.749], [9.945, 8.728, 10.266], [1.083, 1.855, 11.592], [6.322, 9.556, 6.263], [4.019, 7.942, 6.681], [8.679, 4.283, 8.536], [5.308, 5.525, 9.988], [8.749, 7.006, 11.723], [1.177, 5.092, 6.545], [6.14, 9.698, 7.881], [0.122, 8.522, 5.7], [6.098, 3.0, 14.065], [4.744, 5.787, 8.543], [5.435, 4.437, 5.928], [9.903, 0.354, 8.798], [5.571, 5.747, 11.561], [5.652, 0.36, 5.602], [0.051, 3.935, 6.323], [4.563, 4.917, 12.549], [9.838, 3.474, 7.718], [5.123, 2.55, 10.261], [8.956, 8.503, 7.736], [1.669, 0.638, 10.544], [4.024, 9.95, 13.981], [6.238, 2.242, 9.142], [4.578, 7.365, 8.117], [5.369, 8.294, 5.849], [9.338, 4.465, 5.369], [4.222, 8.294, 11.262], [8.583, 6.984, 5.458], [2.973, 9.179, 6.59], [0.245, 2.472, 10.313], [1.333, 9.26, 6.547], [5.412, 1.902, 7.764], [2.496, 2.348, 12.256], [9.041, 8.372, 6.115], [3.754, 9.278, 12.543], [1.845, 1.586, 6.446], [8.679, 9.554, 12.474], [5.596, 4.886, 7.49], [8.301, 9.782, 14.052], [6.375, 9.805, 9.482], [3.397, 1.702, 6.036], [2.603, 0.195, 14.377], [3.217, 5.222, 8.229], [0.969, 8.95, 8.104], [6.674, 5.241, 5.229], [6.436, 7.78, 22.345], [4.998, 0.709, 13.456], [10.392, 6.041, 22.718], [9.551, 9.689, 15.09], [9.653, 9.441, 17.07], [3.329, 2.505, 19.172], [2.334, 9.538, 22.765], [5.139, 9.529, 22.714], [2.653, 4.282, 20.941], [10.433, 4.293, 20.755], [3.278, 9.49, 19.15], [8.688, 2.383, 19.096], [2.335, 6.032, 22.759], [7.909, 0.783, 20.954], [6.435, 0.78, 22.341], [7.581, 9.534, 22.771], [1.611, 4.203, 18.872], [10.44, 0.784, 20.758], [8.184, 8.026, 17.126], [10.385, 2.545, 22.709], [2.659, 0.782, 20.95], [3.612, 5.906, 15.165], [5.19, 7.774, 20.756], [7.911, 7.787, 20.96], [4.317, 9.554, 17.228], [5.938, 2.171, 18.426], [4.575, 9.154, 15.24], [5.182, 4.279, 20.748], [2.329, 2.536, 22.76], [5.184, 4.277, 16.427], [7.34, 0.895, 18.816], [0.839, 2.32, 18.599], [4.424, 2.582, 17.313], [10.441, 7.798, 20.765], [3.375, 6.15, 19.104], [7.905, 4.288, 20.948], [3.773, 6.031, 21.232], [7.576, 2.534, 22.76], [9.023, 6.037, 21.244], [1.185, 4.286, 22.338], [4.033, 5.914, 17.182], [5.188, 0.776, 20.753], [3.238, 0.768, 17.24], [5.138, 6.025, 22.71], [7.116, 7.925, 18.885], [0.695, 1.928, 15.797], [1.81, 7.848, 18.702], [9.658, 6.135, 17.508], [5.134, 2.532, 22.707], [5.825, 7.023, 17.361], [0.807, 9.823, 18.282], [1.191, 7.787, 22.348], [1.186, 0.786, 22.343], [2.876, 4.212, 17.366], [3.774, 9.533, 21.237], [7.581, 6.03, 22.769], [9.019, 2.538, 21.235], [8.492, 9.452, 19.171], [10.391, 9.545, 22.729], [3.769, 2.533, 21.23], [3.128, 7.863, 17.171], [8.404, 6.283, 19.057], [8.582, 0.658, 17.218], [9.655, 2.479, 17.215], [0.328, 7.705, 17.146], [6.431, 4.281, 22.336], [2.047, 0.803, 18.904], [9.027, 9.537, 21.249], [2.66, 7.785, 20.953], [7.005, 7.095, 15.615], [6.029, 9.64, 18.267], [0.839, 6.092, 18.946], [6.266, 5.655, 14.458], [8.047, 4.252, 14.209], [7.509, 0.715, 14.209], [8.62, 5.937, 15.712], [10.482, 4.344, 17.448], [0.33, 1.632, 13.012], [4.609, 4.54, 14.425], [3.23, 3.063, 14.745], [1.787, 1.869, 14.346], [8.468, 3.116, 15.893], [4.071, 1.103, 11.289], [3.088, 7.571, 10.537]]}, "structure_after_r2SCAN": {"cell_angstrom": [10.5, 10.5, 28.0], "elements": "O Si O O O O O O Si Si O O O Si O O O Si O O Si O O O Si Si O Si Si Si Si O O O O O O Si Si O Si O Si O O O O O Si Si O O O Si O O O Si O O Si O Si O O Si Si O O O O O Hf O O O Hf O O O O O O O O O Hf O Hf O O O O O O O Hf O O O O O Hf O Hf O O O Hf O Hf Hf Hf O O O Hf O Hf Hf O O O Hf Hf O Hf O Hf O O Hf O O O Hf O Hf Hf Hf O Hf O O O Y O O O O Ta O Ta O Y O", "tags": "110000110001111101010001101100011000100010010101110001001001010101101000212111222211222212122122111221111212222212121111211221222122111112122111111111111111", "positions_angstrom": [[9.384, 4.586, 12.536], [0.674, 1.27, 9.246], [7.84, 9.416, 5.697], [8.157, 5.403, 7.486], [1.144, 0.239, 5.943], [3.814, 4.537, 5.684], [7.403, 8.792, 10.147], [6.885, 0.835, 9.688], [5.002, 1.686, 6.219], [2.759, 5.348, 6.647], [5.724, 2.92, 5.473], [5.244, 1.208, 15.811], [4.945, 9.628, 10.307], [5.925, 1.46, 14.371], [7.037, 5.138, 11.791], [5.439, 7.376, 11.799], [7.448, 3.324, 8.994], [8.647, 5.434, 11.416], [1.737, 1.59, 8.066], [7.149, 8.687, 14.211], [8.158, 5.497, 5.858], [0.932, 2.723, 5.745], [3.029, 6.828, 6.065], [9.08, 5.087, 9.886], [8.644, 8.54, 11.179], [9.995, 9.21, 8.749], [9.957, 8.708, 10.254], [1.023, 1.912, 11.552], [6.322, 9.556, 6.263], [4.019, 7.942, 6.681], [8.679, 4.283, 8.536], [5.386, 5.511, 9.945], [8.7, 7.037, 11.712], [1.177, 5.092, 6.545], [6.14, 9.698, 7.881], [0.122, 8.522, 5.7], [5.9, 3.022, 13.947], [4.744, 5.787, 8.543], [5.435, 4.437, 5.928], [9.903, 0.354, 8.798], [5.547, 5.772, 11.517], [5.652, 0.36, 5.602], [0.051, 3.935, 6.323], [4.462, 4.934, 12.402], [9.838, 3.474, 7.718], [5.098, 2.559, 10.239], [8.956, 8.503, 7.736], [1.614, 0.663, 10.532], [3.89, 9.917, 13.814], [6.233, 2.25, 9.14], [4.578, 7.365, 8.117], [5.369, 8.294, 5.849], [9.338, 4.465, 5.369], [4.193, 8.265, 11.15], [8.583, 6.984, 5.458], [2.973, 9.179, 6.59], [0.214, 2.515, 10.255], [1.333, 9.26, 6.547], [5.412, 1.902, 7.764], [2.433, 2.388, 12.222], [9.041, 8.372, 6.115], [3.613, 9.246, 12.386], [1.845, 1.586, 6.446], [8.661, 9.654, 12.35], [5.596, 4.886, 7.49], [8.191, 9.883, 13.895], [6.37, 9.817, 9.47], [3.397, 1.702, 6.036], [2.476, 0.149, 14.252], [3.217, 5.222, 8.229], [0.969, 8.95, 8.104], [6.674, 5.241, 5.229], [6.203, 7.909, 22.104], [4.862, 0.686, 13.295], [10.159, 6.17, 22.477], [9.422, 9.804, 14.941], [9.467, 9.548, 16.912], [3.15, 2.612, 18.924], [2.101, 9.666, 22.524], [4.906, 9.658, 22.473], [2.42, 4.411, 20.7], [10.2, 4.422, 20.514], [3.107, 9.63, 18.907], [8.458, 2.522, 18.868], [2.102, 6.16, 22.518], [7.676, 0.912, 20.713], [6.202, 0.909, 22.1], [7.348, 9.662, 22.53], [1.41, 4.342, 18.65], [10.206, 0.913, 20.517], [7.999, 8.131, 16.898], [10.152, 2.673, 22.468], [2.426, 0.911, 20.709], [3.378, 5.93, 14.953], [4.956, 7.903, 20.515], [7.678, 7.916, 20.719], [4.154, 9.704, 16.996], [5.729, 2.265, 18.168], [4.486, 9.114, 15.05], [4.949, 4.408, 20.507], [2.096, 2.665, 22.519], [5.018, 4.391, 16.257], [7.134, 1.01, 18.578], [0.637, 2.454, 18.453], [4.206, 2.687, 17.075], [10.208, 7.927, 20.524], [3.179, 6.284, 18.87], [7.672, 4.417, 20.707], [3.54, 6.16, 20.99], [7.343, 2.662, 22.519], [8.79, 6.166, 21.003], [0.952, 4.414, 22.097], [3.841, 6.043, 16.953], [4.955, 0.905, 20.512], [3.009, 0.882, 16.984], [4.905, 6.154, 22.469], [6.925, 8.02, 18.646], [0.548, 1.92, 15.7], [1.63, 7.972, 18.459], [9.483, 6.245, 17.272], [4.901, 2.661, 22.466], [5.651, 7.104, 17.149], [0.62, 9.926, 18.109], [0.958, 7.916, 22.107], [0.952, 0.915, 22.102], [2.685, 4.345, 17.156], [3.541, 9.662, 20.996], [7.348, 6.159, 22.528], [8.786, 2.666, 20.994], [8.301, 9.563, 18.933], [10.158, 9.674, 22.488], [3.536, 2.662, 20.989], [2.957, 7.996, 16.938], [8.232, 6.4, 18.827], [8.403, 0.771, 17.014], [9.476, 2.584, 17.038], [0.148, 7.821, 16.925], [6.198, 4.41, 22.095], [1.851, 0.93, 18.665], [8.794, 9.666, 21.008], [2.426, 7.914, 20.712], [6.826, 7.201, 15.398], [5.849, 9.743, 18.048], [0.646, 6.224, 18.729], [6.066, 5.725, 14.305], [7.866, 4.313, 14.059], [7.368, 0.799, 14.034], [8.422, 6.028, 15.508], [10.314, 4.456, 17.219], [0.244, 1.662, 12.944], [4.44, 4.579, 14.276], [3.14, 3.037, 14.718], [1.692, 1.847, 14.285], [8.267, 3.212, 15.747], [3.974, 1.109, 11.17], [3.138, 7.466, 10.396]]}, "run_times": ["melt and quench of 2 cells with the learned potential PET-MAD, 64 runs (156 atoms): 2,221 to 5,518 s each on 4 vCPUs (AMD EPYC, Intel Xeon).", "r²SCAN relaxation, 127 runs (156 atoms): 96 to 543 s each on 16 vCPUs (AMD EPYC, Intel Xeon).", "HSE06 single point, 4 runs (156 atoms): 345 to 803 s each on 16 vCPUs (AMD EPYC, Intel Xeon)."]}